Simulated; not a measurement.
{"title": "A matched pair for the selective deposition of HfO₂: HfCl₄, with OctSH as the inhibitor, on W(110) and on SiO₂", "precursor": "HfCl₄ [hafnium tetrachloride]", "inhibitor": "OctSH [1-octanethiol]", "co-reactant": "H₂O [water]", "series": ["Selective deposition: HfCl₄ [hafnium tetrachloride], after each inhibitor, on two surfaces. The first is bare W(110), and the second is amorphous SiO₂ with 4.1 OH per nm²"], "method": "Plane-wave PAW DFT, on periodic slabs. Learned potentials quenched any glass and proposed the poses and paths, and r²SCAN+rVV10 refined the lowest, so it gives the structures, bond lengths and charges. The other functionals' energies are single points on those structures, with hybrids only where the slab has a gap. A lower pose or path may exist, and only a few sorts of first reaction were searched. On a layer those were up to three sorts at what is left of the surface, and one attack on the inhibitor.", "known_errors": "Such calculations failed our test of whether they predict a measured selectivity. A kinetic rule, which we fixed beforehand, turned their energies into a call of growth on one surface, on the other, or with no selectivity. It was right for 22 of 50 published cases (44%), where always saying “no selectivity” is right for 25. Of the 25 selective cases it got 6 and had 3 backwards, and it called 9 of the other 25 selective. Where all the functionals agreed it was right for 19 of 38. On 24 further cases it got 11, as does that same guess. This tests the slabs, the energies and that rule together, and says nothing of any one energy's accuracy. The simpler comparisons of rates that are given here weren't tested themselves, and neither they nor the methods' agreement should be read as a forecast of whether or where a film grows. Each surface is one small, ideal patch, which is taken to stay as it is. A rate is that of the most reactive site that was found, however scarce, so a face with few such sites can seem as reactive as one with many. Steps, grain boundaries, dirt, later reactions, the precursor's decomposition in the gas and the growth of nuclei are left out, so a ratio of first steps' rates isn't a film's selectivity. This method's transition states missed our check against measurements: r²SCAN+rVV10 put 18 of 19, mostly of small molecules on silicon and metals, lower against the gas than experiments do, and was off by 0.38 eV on average (76% of their mean size, or 3.7 decades in a rate at 250 °C), and rev-vdW-DF2 by 0.30 eV (59%). A second check judged r²SCAN+rVV10's mean errors by pass marks that we fixed beforehand. Its measurements are mostly of small molecules, and its desorptions mostly of weakly bound ones, near 200 K. The 55 free-energy barriers to desorption from metals were 22% off, mostly too high, which passes, but is no better than guessing one value for all (rev-vdW-DF2 was 30% off, mostly too low, and misses). Without Au and Ag r²SCAN+rVV10's error is 32%, which would miss. The 31 on bare oxides and graphite were 18% off, which passes (rev-vdW-DF2 was 29% off, and misses). The 20 prefactors of desorption were 1.5 decades off, mostly too high, which only just passes, but is no better than guessing one value for all. The 16 free-energy barriers to a first reaction on metals were 26% off, mostly too low, which misses (rev-vdW-DF2 was 26% off, mostly too low, and misses). The 14 free-energy barriers to a layer's decomposition on metals were 51% off, mostly too high, which misses, and is no better than guessing one value for all (rev-vdW-DF2 was 50% off, and misses). The worst was four times too high, in a perfect layer that left its fragments no free site, and 3 more layers gave no value. The 10 chances that a precursor reacts at a collision were 4.2 decades off, too high in 8, which misses, and is no better than guessing one value for all (rev-vdW-DF2 was 4.0 decades off, too high in 8, and misses). About half of those references are our estimates from the dose that saturates a face, whereas the calculation is for its best site. The 12 chances that H₂ or CH₄ reacts at a collision with a metal were 1.6 decades off, too high in 12, which passes (rev-vdW-DF2 was 1.0 decades off, too high in 10, and passes). The 43 full layers' densities were 27% off, which misses. On metals the outcome was right for 42 of 43 molecules that react on heating, and 18 of 27 that leave whole, which misses. Another 5 of its slowest cases hadn't ended. No rate was checked for a precursor of Mo, Ru or Hf, on a native oxide, or for any precursor on a layer. The SiO₂ slab isn't in its lowest form. The values here count from the slab as it was prepared, unless they say otherwise.", "definitions": "Energies are electronic ones, in eV, with no zero-point term. A binding energy, a top and a reaction energy count from the surface and the molecule apart, and are negative where they lie lower. A reaction's top is its highest saddle, or what stands in for one, and its products may lie higher still. Its barrier is that top above the whole molecule's bound state, as it's given. No barrier was searched between that state and the gas or a path's start, so the desorption barrier is taken as the binding's size. A reaction's values are those of the site where its path was followed, and its product may lie lower at another. A table of the fastest reaction's rates takes each method's own fastest at each temperature. But on a layer each reaction's way in from the gas was followed too, and gives the top where it's the harder step. A layer's loss counts from the intact layer, with any co-reactant apart. It's that of one of the better-held molecules, so a weaker one may go sooner, and the last ones later. A method that has no value for it is given r²SCAN+rVV10's in the fates. Those and the uptakes are a freshly dosed layer's, before any co-reactant. A star marks what is bound to the surface, and ·H a molecule or ligand that has taken up a hydrogen.", "rates": {"about": "Rates are by transition-state theory, from each named method's energies on r²SCAN+rVV10's structures, with a value for each temperature. The spread is the range of the methods' logarithms. rev-vdW-DF2 and optB88-vdW are close kin, so their agreement shows little. Gases are ideal, with their translation, rigid rotation, symmetry number and spin. Calculated vibrations are r²SCAN+rVV10's harmonic ones, of the whole molecule and of the surface's light atoms that it engages. A small imaginary one counts as real, and any under 50 cm⁻¹ is raised to that. Vibrations from the clean face are r²SCAN+rVV10's harmonic ones for the same sort of state without the inhibitor, so they leave out any entropy that crowding takes. Estimated vibrations come from a rule of ours, which turns a gas's rigid motions into soft vibrations and is fitted to calculated ones, so their prefactors are only typical ones. On 919 calculated states, most of them outside that fit, it misses the free energy's thermal part by 12% on average (about 13-fold in a rate at 280 °C), and by far more with bulky ligands, so it's shifted to match a like calculated state where there is one. Every site is taken to cover 0.2 nm², to match the calculated one, to ignore its neighbours and to trap each molecule that strikes it while it's empty. Desorption follows from that by detailed balance. “At once” marks a constant over kT/h, about 10¹³ s⁻¹, where this theory fails and no spread is given. A reaction's rate is how fast an unreacted site is converted for good, if that were its only reaction. A product can fall back until its by-product leaves, or until a further step uses it up, which is assumed to take a second. Only the time that a site spends unreacted is counted, so a rate can exceed that step's. A layer's group that leaves as a molecule counts as lost only once it's in the gas. An H atom that splits off an arriving molecule on a metal is assumed not to return. The rate includes the wait for a molecule, so it can't exceed the collisions, and methods that all reach that limit may still differ on the barrier. Tunnelling, other conformers and a weakly bound molecule's free gliding are left out, so the spread isn't the whole error. These are single steps on an ideal face, and not rates of growth.", "celsius": [150, 250, 350], "pressures_Pa": {"precursor": 10, "inhibitor": 100, "co-reactant": 100}}, "surfaces": {"W(110)": {"is": "bare W(110)", "work_function_eV": {"r²SCAN+rVV10": 4.99}}, "SiO₂": {"is": "amorphous SiO₂ with 4.1 OH per nm²", "note": "This is one patch of 1.5 nm² of one glass, whose sites differ from each other and from other patches'. It has strained small rings, and hollows about 5 Å deep.", "slab's_band_edges_from_the_vacuum_eV": {"r²SCAN+rVV10": {"highest_filled": -8.15, "lowest_empty": -1.93}, "HSE06-D3(BJ)": {"highest_filled": -9.09, "lowest_empty": -1.75}}}}, "precursor_on_the_clean_surfaces": {"W(110)": {"cell": "1.13 nm², 64 atoms before the gas, 3×3 k-points and 510 eV", "whole_molecule": {"held_by": "4 bonds between its Hf and the face's W and 3 bonds between its Cl and the face's W", "shortest_distances_Å": {"its Hf to the face's W": 2.76, "its Cl to the face's W": 2.51}, "its_most_stretched_bond": "Hf–Cl, by 10%", "bader_charge_of_the_bound_molecule_e": -0.65, "binding_energy_eV": {"r²SCAN+rVV10": -3.09, "rev-vdW-DF2": -2.74, "optB88-vdW": -2.7, "spread": "0.39 eV (13%)"}, "vibrations": "calculated", "desorption": {"log10_prefactor_per_second_at_250_C": 17.4, "log10_rate_constant_per_second": {"r²SCAN+rVV10": [-18.1, -11.3, -6.7], "rev-vdW-DF2": [-14.0, -8.0, -3.9], "optB88-vdW": [-13.5, -7.6, -3.6], "spread": [4.6, 3.7, 3.1]}}}, "fastest_reaction_by_r²SCAN+rVV10_at_250_C": {"equation": "HfCl₄ → HfCl₃* + Cl*", "doubts": ["Some of these results are doubtful; see the notes after them."], "sort": "scission of its Hf–Cl bond", "lengths_at_its_top_Å": {"Hf–Cl, parting": 3.27}, "bader_charge_of_the_gas's_atoms_at_its_end_e": -1.16, "reaction_energy_eV": {"rev-vdW-DF2": -2.66, "optB88-vdW": -2.48}, "vibrations": "calculated", "log10_prefactor_per_second_at_250_C": 12.2, "notes_on_the_results": {"doubts": ["By r²SCAN+rVV10 at 250 °C its product mostly falls back, so its rate rests on the assumed further step, and would be higher if that is quicker, as when its parts move apart on the metal or one of them desorbs."]}}}, "SiO₂": {"cell": "1.45 nm², 101 atoms before the gas, 1×1 k-points and 540 eV", "whole_molecule": {"held_by": "2 bonds between its Hf and the face's O and 2 hydrogen bonds between its Cl and the face's H", "shortest_distances_Å": {"its Hf to the face's O": 2.32, "its Cl to the face's H": 2.36}, "its_most_stretched_bond": "Hf–Cl, by 6%", "bader_charge_of_the_bound_molecule_e": -0.04, "binding_energy_eV": {"r²SCAN+rVV10": -1.32, "rev-vdW-DF2": -1.03, "optB88-vdW": -1.28, "HSE06-D3(BJ)": -1.36, "ωB97M-V": -1.44, "spread": "0.41 eV (31%)"}, "vibrations": "calculated", "desorption": {"log10_prefactor_per_second_at_250_C": 17.4, "log10_rate_constant_per_second": {"r²SCAN+rVV10": [3.0, 5.7, 7.6], "rev-vdW-DF2": [6.4, 8.5, 9.9], "optB88-vdW": [3.5, 6.2, 8.0], "HSE06-D3(BJ)": [2.5, 5.4, 7.3], "ωB97M-V": [1.6, 4.6, 6.7], "spread": [4.8, 3.9, 3.2]}}}, "fastest_reaction_by_r²SCAN+rVV10_at_250_C": {"equation": "O–H* + HfCl₄ → O–HfCl₃* + HCl", "sort": "exchange of its Cl with the face's O–H", "lengths_at_its_top_Å": {"O–H, parting": 1.39, "H–Cl, forming": 1.43, "Hf–O, forming": 2.1}, "reaction_energy_with_the_by_product_in_the_gas_eV": {"r²SCAN+rVV10": -0.56, "rev-vdW-DF2": -0.43, "optB88-vdW": -0.59, "HSE06-D3(BJ)": -0.66, "ωB97M-V": -0.67, "spread": "0.24 eV (43%)"}, "desorption_barrier_of_the_by_product_eV": {"r²SCAN+rVV10": 0.5, "rev-vdW-DF2": 0.4, "optB88-vdW": 0.49, "HSE06-D3(BJ)": 0.43, "ωB97M-V": 0.49, "spread": "0.10 eV (20%)"}, "vibrations": "calculated", "log10_prefactor_per_second_at_250_C": 12.5}}}, "inhibitor_on_the_clean_surfaces": {"W(110)": {"cell": "1.48 nm², 84 atoms before the gas, 3×3 k-points and 510 eV", "whole_molecule": {"held_by": "2 bonds between its S and the face's W", "shortest_distances_Å": {"its S to the face's W": 2.42}, "bader_charge_of_the_bound_molecule_e": -0.31, "binding_energy_eV": {"r²SCAN+rVV10": -2.61, "rev-vdW-DF2": -2.27, "optB88-vdW": -2.3, "spread": "0.34 eV (13%)"}, "vibrations": "calculated", "desorption": {"log10_prefactor_per_second_at_250_C": 20.2, "log10_rate_constant_per_second": {"r²SCAN+rVV10": [-10.8, -4.8, -0.8], "rev-vdW-DF2": [-6.7, -1.5, 1.9], "optB88-vdW": [-7.1, -1.8, 1.7], "spread": [4.1, 3.3, 2.7]}}}, "fastest_reaction_by_r²SCAN+rVV10_at_250_C": {"equation": "OctSH → C₈H₁₇S* + H*, by S–H scission", "doubts": ["Some of these results are doubtful; see the notes after them."], "sort": "scission of its S–H bond", "lengths_at_its_top_Å": {"S–H, parting": 1.43}, "bader_charge_of_the_gas's_atoms_at_its_end_e": -1.14, "vibrations": "calculated", "log10_prefactor_per_second_at_250_C": 12.7, "notes_on_the_results": {"doubts": ["On its path the molecule comes near its periodic image, so the values include that contact."]}}, "other_reactions": [{"equation": "OctSH → C₈H₁₇S* + H*", "doubts": ["Some of these results are doubtful; see the notes after them."], "notes_on_the_results": {"doubts": ["On its path the molecule comes near its periodic image, so the values include that contact.", "Its reaction energy is that of a lower form of the product, to which no way was calculated."]}}, {"equation": "OctSH → C₈H₁₇S* + H*, by C–H scission", "doubts": ["Some of these results are doubtful; see the notes after them."], "notes_on_the_results": {"doubts": ["On its path the molecule comes near its periodic image, so the values include that contact."]}}]}, "SiO₂": {"cell": "2.90 nm², 202 atoms before the gas, 1×1 k-points and 540 eV", "whole_molecule": {"held_by": "2 hydrogen bonds between its S and the face's H", "shortest_distances_Å": {"its S to the face's H": 2.22}, "bader_charge_of_the_bound_molecule_e": 0.09, "binding_energy_eV": {"r²SCAN+rVV10": -1.04, "rev-vdW-DF2": -1.0, "optB88-vdW": -1.32, "HSE06-D3(BJ)": -1.18, "ωB97M-V": -1.04, "spread": "0.32 eV (31%)"}, "vibrations": "calculated", "desorption": {"log10_prefactor_per_second_at_250_C": 18.4, "log10_rate_constant_per_second": {"r²SCAN+rVV10": [7.4, 9.5, 10.9], "rev-vdW-DF2": [7.9, 9.9, 11.3], "optB88-vdW": [4.0, 6.8, 8.6], "HSE06-D3(BJ)": [5.6, 8.1, 9.7], "ωB97M-V": [7.3, 9.4, 10.9], "spread": [3.9, 3.1, 2.7]}}}, "fastest_reaction_by_r²SCAN+rVV10_at_250_C": {"equation": "OH* + OctSH → C₈H₁₇S* + H₂O", "sort": "condensation of its S–H with the face's O–H group", "lengths_at_its_top_Å": {"S–H, parting": 1.53, "Si–O, parting": 1.91, "H–O, forming": 1.39, "Si–S, forming": 2.27}, "reaction_energy_with_the_by_product_in_the_gas_eV": {"r²SCAN+rVV10": -0.05, "rev-vdW-DF2": -0.09, "optB88-vdW": -0.36, "HSE06-D3(BJ)": -0.28, "ωB97M-V": -0.13, "spread": "0.31 eV"}, "desorption_barrier_of_the_by_product_eV": {"r²SCAN+rVV10": 0.56, "rev-vdW-DF2": 0.54, "optB88-vdW": 0.57, "HSE06-D3(BJ)": 0.55, "ωB97M-V": 0.5, "spread": "0.07 eV (12%)"}, "vibrations": "calculated", "log10_prefactor_per_second_at_250_C": 11.1}, "other_reactions": [{"equation": "OctSH → C₈H₁₇S* + H*, by S–H scission, opening one of the face's Si–O bonds", "doubts": ["Some of these results are doubtful; see the notes after them."], "notes_on_the_results": {"doubts": ["At 250 °C its product mostly falls back.", "A path with a saddle 0.32 eV lower was passed over, for its poorer product or its other stages.", "Its reaction energy is that of a lower form of the product, to which no way was calculated."]}}]}}, "inhibitor_layers": {"W(110)": {"form": "a layer of C₈H₁₇S from OctSH, held by S–W bonds (OctSH → C₈H₁₇S* + ½ H₂)", "molecules_in_the_cell": 9, "molecules_per_nm2": 6.1, "height_Å": 13.2, "bonds_to_the_face": {"S–W": {"for_each_molecule": 3.0, "mean_Å": 2.59}}, "share_of_the_face_hidden_from_above": 0.99, "widest_opening_from_above_Å": 0.2, "widest_opening_with_one_missing_Å": 2.8, "energy_of_adding_the_first_eV": {"r²SCAN+rVV10": -3.28, "rev-vdW-DF2": -2.97, "optB88-vdW": -3.04, "spread": "0.31 eV (9%)"}, "loss_by_heat": {"equation": "C₈H₁₇S* → C₈H₁₇* + S*", "doubts": ["Some of these results are doubtful; see the notes after them."], "reaction_energy_eV": {"r²SCAN+rVV10": 0.29, "rev-vdW-DF2": 0.25, "optB88-vdW": 0.24, "spread": "0.05 eV (17%)"}, "vibrations": "calculated and estimated", "log10_rate_of_crossing_its_top_per_molecule_per_second": {"r²SCAN+rVV10": [5.0, 6.6, 7.6], "rev-vdW-DF2": [6.0, 7.4, 8.3], "optB88-vdW": [6.1, 7.4, 8.3], "spread": [1.1, 0.8, 0.7]}, "notes_on_the_results": {"doubts": ["By r²SCAN+rVV10 at 250 °C its product mostly falls back, so its rate of crossing is an upper limit on its decomposing by this path.", "In C₈H₁₇S* → C₈H₁₇* + S* nothing was followed to the gas. Its products lie where the path ended, which may be far above their lowest places. So the molecule may decompose nearly as fast as it crosses that top."]}}, "loss_by_H₂O": {"equation": "C₈H₁₇S* + H₂O → OctSH + OH*", "doubts": ["Some of these results are doubtful; see the notes after them."], "note": "In r²SCAN+rVV10 its top is crossed far faster than this, and the rate is set by the escape of what leaves.", "reaction_energy_with_the_by_product_adsorbed_eV": {"r²SCAN+rVV10": 0.93, "rev-vdW-DF2": 0.91, "optB88-vdW": 0.82, "spread": "0.11 eV (12%)"}, "reaction_energy_with_the_by_product_in_the_gas_eV": {"r²SCAN+rVV10": 2.23, "rev-vdW-DF2": 2.22, "optB88-vdW": 2.66, "spread": "0.44 eV (20%)"}, "the_same_with_the_product_settled_to_a_lower_form_which_the_rates_do_not_use_eV": {"r²SCAN+rVV10": 2.09, "rev-vdW-DF2": 1.94, "optB88-vdW": 2.37, "spread": "0.43 eV (21%)"}, "vibrations": "calculated", "notes_on_the_results": {"doubts": ["A stretch of its way has no located saddle, and a higher one may lie there.", "This is of H₂O's binding. No bound state of the whole molecule was found."]}}}, "SiO₂": {"no_layer": "No layer was built, since by r²SCAN+rVV10 the whole molecule leaves within a second even at 100 °C, and no reaction that was found would leave a lasting product within an hour at 1 kPa and up to 400 °C."}}, "precursor_on_a_full_layer": {"W(110)": {"note": "These take the layer as given, though r²SCAN+rVV10 doesn't show it to stay at 150 or 250 or 350 °C.", "cell": "1.48 nm², with 318 atoms in the slab and its layer, 2×2 k-points and a cutoff of 510 eV", "whole_molecule": {"held_by": "no bond or hydrogen bond, going by distances", "shortest_distances_Å": {"its Hf to an inhibitor's H": 2.84}, "height_of_its_Hf_above_the_undisturbed_layer's_highest_heavy_atom_Å": 3.6, "bader_charge_of_the_bound_molecule_e": -0.01, "binding_energy_eV": {"r²SCAN+rVV10": -0.29, "rev-vdW-DF2": -0.26, "optB88-vdW": -0.41, "spread": "0.15 eV (52%)"}, "vibrations": "estimated", "desorption": {"log10_rate_constant_per_second": {"r²SCAN+rVV10": ["at once", "at once", "at once"], "rev-vdW-DF2": ["at once", "at once", "at once"], "optB88-vdW": ["at once", "at once", "at once"]}}}, "fastest_reaction_by_r²SCAN+rVV10_at_250_C": {"equation": "HfCl₄ → HfCl₃* + Cl*", "doubts": ["Its way in between the inhibitors wasn't followed all the way from the gas, and may have a higher point.", "Some of these results are doubtful; see the notes after them."], "sort": "scission of its Hf–Cl bond", "lengths_at_its_top_Å": {"Hf–Cl, parting": 3.92}, "reaction_energy_eV": {"r²SCAN+rVV10": 2.38, "rev-vdW-DF2": 2.83}, "vibrations": "from the clean face and estimated", "log10_prefactor_per_second_at_250_C": 11.3, "notes_on_the_results": {"doubts": ["By r²SCAN+rVV10 at 250 °C its product mostly falls back, so its rate rests on the assumed further step, and would be higher if that is quicker.", "Its saddle wasn't followed down to the reactants and the products."]}}}}, "precursor_on_a_layer_with_one_molecule_missing": {"W(110)": {"note": "These take the layer as given, though r²SCAN+rVV10 doesn't show it to stay at 150 or 250 or 350 °C.", "cell": "1.48 nm², with 292 atoms in the slab and its layer, 2×2 k-points and a cutoff of 510 eV", "whole_molecule": {"held_by": "no bond or hydrogen bond, going by distances", "shortest_distances_Å": {"its Hf to an inhibitor's H": 3.14}, "height_of_its_Hf_above_the_undisturbed_layer's_highest_heavy_atom_Å": 1.5, "bader_charge_of_the_bound_molecule_e": -0.05, "binding_energy_eV": {"r²SCAN+rVV10": -0.34, "rev-vdW-DF2": -0.22, "optB88-vdW": -0.42, "spread": "0.20 eV (59%)"}, "vibrations": "estimated", "desorption": {"log10_rate_constant_per_second": {"r²SCAN+rVV10": ["at once", "at once", "at once"], "rev-vdW-DF2": ["at once", "at once", "at once"], "optB88-vdW": [12.8, "at once", "at once"]}}}}}, "comparison": {"about": "These are calculated steps on ideal slabs, and no forecast of whether or where a film grows, even where the methods agree. A rule that we built on such steps called 22 of 50 published cases of selective deposition rightly (44%), where always saying “no selectivity” gets 25. What follows comes from the same states as the rates above. The precursor's uptake is how often an empty site gains it for at least a second. Where the bound molecule stays that long, every collision is assumed to count, less any that a calculated saddle before that state turns back. Otherwise it's the collisions times the chance of its likeliest reaction that leaves its central atom there. It has a range where a product can fall back or carry that atom off, or where the whole molecule, if it ignored its neighbours, would fill most sites but leaves within a second, as the further step that uses that state up takes a second or no time. Where r²SCAN+rVV10 has a by-product leave within that second, its calculated exit is the further step, and gives no range. By our own criterion the inhibitor stays where a lone molecule takes the layer's form within 100 s at 100 Pa, and then can't return to the gas within a second. A form that loses an H to a metal, or an acidic one to a bare metallic nitride's N or a metal's adsorbed O (whose hop to the metal is assumed), stays instead unless it's over 0.2 eV uphill in free energy, with that H adsorbed or gone as H₂ at 0.1 Pa, and always where we lack the H's energy. The layer is then taken to be complete, unless heat removes one of its molecules, or takes one over the top of a scission on a metal (other than a β hydrogen's), within a second, which may only thin it, and the precursor then has no rate. Nor has it where a form that wouldn't last crosses such a top, or loses one of two fragments other than H, sooner than it returns to the gas. Otherwise, where no form stays the surface is taken to be clean, though a few molecules may still break there, and where only another form does, whose layer wasn't calculated, the precursor has no rate. A layer is full by our own cut-off on what a further molecule gains, and a missing molecule's site is as it was before the inhibitor came. Further bonds, cross-links and reactions of a molecule's leftover ligands are left out, and only a few sorts of loss were searched. A form that has given off a by-product is assumed not to return, though on a hydroxylated oxide it might, by taking a neighbouring OH's proton.", "the_inhibitor's_fate": {"W(110)": {"r²SCAN+rVV10": ["thins or decomposes", "thins or decomposes", "thins or decomposes"], "rev-vdW-DF2": ["thins or decomposes", "thins or decomposes", "thins or decomposes"], "optB88-vdW": ["thins or decomposes", "thins or decomposes", "thins or decomposes"]}, "SiO₂": {"r²SCAN+rVV10": ["reacts too slowly to stay", "reacts too slowly to stay", "reacts too slowly to stay"], "rev-vdW-DF2": ["reacts too slowly to stay", "reacts too slowly to stay", "reacts too slowly to stay"], "optB88-vdW": ["reacts too slowly to stay", "reacts too slowly to stay", "reacts too slowly to stay"], "HSE06-D3(BJ)": ["reacts too slowly to stay", "reacts too slowly to stay", "reacts too slowly to stay"], "ωB97M-V": ["reacts too slowly to stay", "reacts too slowly to stay", "reacts too slowly to stay"]}}, "log10_of_the_precursor's_uptake_on_W(110)_over_that_on_SiO₂": {"without the inhibitor": {"r²SCAN+rVV10": [0.0, 0.0, 0.0], "rev-vdW-DF2": [0.1, 0.4, 1.0], "optB88-vdW": [0.0, 0.0, 0.1], "spread": [0.1, 0.4, 1.0]}}, "at_250_C": {"the inhibitor": "By r²SCAN+rVV10, on W(110) the inhibitor thins or decomposes, and on SiO₂ it reacts too slowly to stay. On W(110) heat breaks up a better-held molecule of the layer in very roughly 10^-7 s (C₈H₁₇S* → C₈H₁₇* + S*, +0.3 eV), though its fragments may rejoin. What that leaves can differ from the calculated gap.", "without the inhibitor": "By r²SCAN+rVV10, on W(110) the precursor binds by 3.1 eV and stays, and is assumed to be taken up at every collision, which is an upper limit, as any barrier on its way in is left out. On SiO₂ the precursor is taken up by reacting (O–H* + HfCl₄ → O–HfCl₃* + HCl), at about 10^4 s⁻¹. Its calculated uptake is within tenfold on the two by all 3 methods. It's over 1 s⁻¹ on both by all 3 methods."}}}